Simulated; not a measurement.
{"formula": "AlCr3VSe8", "space_group": "R3m", "property": "band gap", "method": {"name": "HSE06, without phonons or spin–orbit coupling", "program": "dft", "known_error": "In our tests on 44 magnetic insulators of 3d metals, HSE06 missed the measured gap, mostly an edge of absorption, by 0.7 eV on average, and was usually too wide."}, "notes": ["The least direct gap is taken within one spin.", "HSE06's band edges were sought on its k-mesh, at points where the ground state's bands lie at or near their edges, and where its own levels pointed to a narrower gap. So a place that symmetry doesn't fix is usually taken from those bands, and is only rough.", "HSE06 can open a false gap in a magnetic chalcogenide, pnictide or intermetallic compound of V, Cr, Fe, Co or Ni that is really a metal, or make a real gap far too wide: in one of our tests three times the measured one.", "Coordinates of k are in the reciprocal axes of the conventional cell.", "The remaining notes are on the crystal's structure and ground state.", "Without a U, r²SCAN can turn an insulating sulfide or selenide with moments into a metal, as r²SCAN did GaV₄S₈ in our tests, though most such metals had no gap in HSE06 either.", "r²SCAN can give a metal moments that are too large, or that the real one lacks, and can choose the wrong order."], "caution": "Some of these results are doubtful; see the notes after them.", "structure": {"cell": {"a": 7.368, "c": 17.873}, "sites": [["Al", "3a", 0, 0, 0], ["Cr", "9b", 0.1578, 0.8422, 0.4587], ["V", "3a", 0, 0, 0.6047], ["Se", "3a", 0, 0, 0.3781], ["Se", "3a", 0, 0, 0.8659], ["Se", "9b", 0.1534, 0.8466, 0.7079], ["Se", "9b", 0.1687, 0.8313, 0.2037]], "relaxed_in": "r²SCAN", "starting_structure": "a guess, made by putting other elements into another crystal's structure, and relaxing or resizing it with learned potentials"}, "values": {"band_gap_eV": 0.25, "gap_type": "indirect", "valence_top_at": "Γ", "conduction_bottom_at": "zone-boundary point k = (0, 0, 1.5)", "least_direct_gap_eV": 0.42, "least_direct_gap_at": "near k = (0, 0.01, 1.05)"}, "ground_state": {"method": "r²SCAN", "program": "dft", "energy_above_hull_meV_per_atom": 18, "band_gap_eV": 0.0, "magnetic_order": "ferromagnetic"}, "notes_on_the_results": {"notes": ["Both edges belong to the majority spin.", "HSE06's state is the lower of two that were found with the d or f orbitals filled differently, by 4 meV per atom.", "The remaining notes are on the crystal's structure and ground state.", "The gap depends on the magnetic order: on the k-points of the final runs in r²SCAN, an order with opposed spins at +5.9 meV per Cr or V atom has a gap of about 0.5 eV, where the given order has none.", "The V ions lie on a symmetry axis and, by a rough count from the net moment, may have their d level partly filled, and no run started from a Jahn–Teller distortion that alternates from ion to ion. So r²SCAN could have missed a gap that needs such a distortion, or an order of the orbitals or charges.", "The ground state's Fermi level lies about 0.2 eV above a gap of about 0.3 eV, with 1 electron between them for every 13 atoms."]}, "run_times": {"this_property": ["HSE06 single point with band energies (13 atoms, 4×4×4 k-mesh, bands at 3 k-points, spin-polarised): 2.7 min on 16 vCPUs (AMD EPYC).", "PBEsol+U single point, 7 runs (13 atoms, 2×2×2 k-mesh, spin-polarised): 11 to 21 s each on 4 vCPUs (AMD EPYC), summing to 1.7 min.", "PBEsol+U search for the lowest filling of the orbitals (13 atoms, 2×2×2 k-mesh, spin-polarised, light settings): 49 s on 4 vCPUs (AMD EPYC).", "HSE06 single point with band energies, 4 runs (13 atoms, 4×4×4 k-mesh, spin-polarised): from 5.7 min (bands at 3 k-points) to 10 min (bands at 15 k-points) on 32 vCPUs (AMD EPYC), summing to 32 min.", "Together these used 18 vCPU-hours."]}}